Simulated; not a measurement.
{"material": "amorphous SiO₂/largely crystalline HfO₂ with an oxide layer of 75% P and 25% Sr", "family": "dipole layers between amorphous silica and largely crystalline hafnia", "design": {"dopant": "Sr", "codopant": "P", "share": 75}, "added_cations_1e14_per_cm2": {"P": 5.44, "Sr": 1.81}, "method": "Learned potentials made this structure. NEP89 quenched the two films, and PET-MAD relaxed them, and then, with every mass set to 25 u, melted the middle of the stack at 5000 K, held it at 3200 K for 4.5 ps, cooled it to 1400 K in 9 ps and then to 100 K, and relaxed it. r²SCAN at 500 eV (PAW, Γ point, dipole correction) then relaxed it for up to 12 steps, towards 0.12 eV/Å. Atoms tagged 0 stayed where the potentials put them, and those tagged 2 moved as one body. The undoped stacks' and crystalline oxides' values were calculated beforehand in the DFT code, with the same PAW files. A threshold shift is the vacuum step of a blank, which is the same stack with a layer of HfO₂, less this stack's. In trials with P alone, no chain of bonds joined the silica to the hafnia in 3 of 16 cells. The shift of such a cell is that of two separate faces with the oxide between them, and not of a bonded gate stack.", "check_against_measurements": "This method missed its check: for six elements, differences between mean shifts were 0.32 V off, where 0.25 was allowed and predicting no change gives 0.44. That supports a large change's direction, and not its size. The other quantities are unchecked. No measured shift was compared for P. Measured with Sr alone, in other stacks: the most negative of five caps of unknown dose (Kirsch et al., Applied Physics Letters, 2008), whose shifts were 0.25 to 0.6 V in size (Sivasubramani et al., VLSI Symposium 2007).", "limits": "There is no silicon channel, gate metal or fixed charge, and the layer was put at the interface by hand. The potentials have no explicit long-range electrostatics. PET-MAD's energies favour large dipoles more than r²SCAN's do, so it probably exaggerates differences between layers. The slab's free faces can set its gap. The melt's height is fixed by an assumed volume for each oxide, which the added thickness mostly repeats.", "note": "This is one small glass. Its step scatters from glass to glass by 0.6 to 1.2 V, depending on the layer, so only the mean of many is a prediction. A state's shares are as the DFT code divides it among the atoms, and another division would give other shares.", "zero_of_the_shifts": "The blank only adds HfO₂ to HfO₂, which should shift nothing, yet its vacuum step lies 0.26 ± 0.05 V from that of the stack with no layer, for an unknown cause. So the zero of these shifts is unsure by about that much, and those from the blank were mostly more negative than the measured ones.", "threshold_shift_of_all_cells_V": {"mean": -0.526, "standard_error": 0.096, "cells": 126, "mean_from_the_stack_with_no_layer": -0.262}, "r2SCAN": {"vacuum_step_hafnia_less_silica_eV": -1.148, "slab_gap_eV": 4.212, "highest_filled_state_shares": {"Si": 0.0, "O": 0.95, "Hf": 0.05, "P": 0.0, "Sr": 0.0}, "lowest_empty_state_shares": {"Si": 0.0, "O": 0.39, "Hf": 0.61, "P": 0.0, "Sr": 0.0}, "threshold_shift_V": -1.157, "largest_force_left_eV_per_angstrom": 0.084, "dopants": {"P": {"effective_coordination_number": 3.86, "oxygen_bond_angstrom": 1.534, "share_of_its_oxygens_on_Si": 0.09, "share_of_its_oxygens_on_Hf": 0.68}, "Sr": {"effective_coordination_number": 4.42, "oxygen_bond_angstrom": 2.493, "share_of_its_oxygens_on_Si": 0.56, "share_of_its_oxygens_on_Hf": 0.0}}, "Si_O_Si_bridges": 46, "oxygens_on_one_Si": 4, "O_O_bonds": 0}, "structure_from_the_learned_potentials": {"cell_angstrom": [10.5, 10.5, 30.0], "elements": "Si O Si Si Si O O Si O O Si O O O O O Si O Si O O O O Si O Si Si O O O O Si O O O Si Si Si O O O Si Si Si Si O Si O O O O O O Si O O Si O O O O O O O O O Si O O Si O O Hf Hf O O O O Hf O Hf O O O O O O O Hf O O O O Hf Hf O O O Hf Hf O O Hf Hf O O O Hf O O O O O O O Hf Hf O Hf O O O O O O O O Hf O Hf O Hf Hf O O Hf O Hf O Hf O Hf Hf O O P O O O O O O O P Sr O O Sr P P O P O O O O P O O", "tags": "0001010000011000011101010110001101000011101101101010110000110100111010112122212111221112112122221221222122112211222122111122111212112112212211111111111111111111111111111", "positions_angstrom": [[4.517, 4.554, 6.168], [3.075, 4.313, 6.861], [4.161, 9.939, 6.185], [7.693, 9.147, 12.695], [8.043, 7.101, 6.251], [4.024, 0.461, 10.258], [4.951, 3.144, 5.512], [3.866, 0.668, 8.666], [1.1, 3.578, 8.528], [8.564, 9.489, 8.617], [5.426, 1.963, 6.528], [9.585, 0.522, 10.864], [8.734, 2.517, 12.47], [9.339, 2.092, 8.256], [1.422, 2.11, 6.421], [8.844, 5.83, 5.654], [1.598, 0.598, 7.001], [6.136, 9.279, 12.987], [3.015, 0.37, 11.531], [8.03, 9.077, 11.104], [9.036, 8.365, 6.313], [5.142, 6.841, 11.775], [6.899, 2.22, 7.094], [8.962, 6.76, 12.256], [2.257, 0.732, 8.48], [6.332, 5.869, 11.128], [9.212, 9.588, 10.113], [7.51, 6.721, 7.748], [4.508, 1.939, 7.882], [8.569, 0.456, 6.359], [1.876, 9.7, 11.551], [1.138, 8.252, 11.242], [5.689, 4.797, 7.275], [2.418, 7.234, 11.245], [2.621, 10.382, 5.966], [6.006, 6.187, 8.047], [9.541, 4.578, 6.37], [8.461, 1.982, 6.875], [5.84, 5.864, 9.587], [6.42, 4.564, 11.999], [0.096, 8.697, 10.047], [9.264, 9.726, 7.149], [1.386, 2.311, 12.943], [3.624, 6.884, 12.369], [1.624, 3.633, 6.975], [2.343, 1.831, 11.754], [9.37, 1.011, 12.423], [5.227, 0.574, 5.714], [3.687, 8.215, 13.343], [0.638, 4.596, 6.11], [0.3, 1.143, 13.198], [5.017, 7.252, 7.326], [8.454, 10.47, 13.244], [4.646, 9.474, 13.515], [9.304, 4.631, 8.003], [4.519, 5.859, 5.177], [5.155, 7.275, 5.7], [0.322, 10.137, 7.194], [8.234, 7.748, 13.334], [3.975, 0.239, 12.818], [6.736, 7.377, 5.316], [0.009, 7.389, 12.142], [4.384, 8.617, 5.279], [4.37, 9.854, 7.825], [7.879, 6.53, 11.072], [9.635, 3.809, 10.403], [9.554, 3.83, 12.0], [8.979, 3.137, 5.853], [3.256, 5.651, 13.299], [10.008, 3.449, 8.888], [0.606, 3.659, 12.508], [9.253, 5.23, 12.784], [3.651, 2.89, 23.303], [3.504, 3.81, 18.559], [8.894, 1.479, 22.818], [3.653, 1.518, 24.777], [1.903, 4.008, 23.001], [3.88, 7.894, 21.118], [0.152, 2.893, 23.298], [7.176, 2.436, 20.886], [5.207, 1.473, 20.698], [1.904, 4.722, 19.126], [5.399, 1.479, 22.817], [3.648, 6.778, 24.748], [4.434, 7.68, 16.266], [0.252, 0.111, 20.948], [7.124, 7.891, 21.194], [1.906, 9.265, 22.989], [5.493, 6.672, 20.7], [2.067, 1.997, 18.76], [7.151, 4.338, 24.821], [0.268, 2.657, 20.976], [3.648, 4.336, 24.823], [0.154, 8.148, 23.269], [5.399, 5.486, 24.387], [8.9, 4.005, 23.006], [1.601, 9.104, 16.298], [3.657, 9.574, 24.807], [8.904, 0.223, 24.395], [10.436, 9.009, 19.624], [5.399, 4.006, 23.011], [0.153, 4.338, 24.816], [7.154, 8.145, 23.273], [1.773, 0.358, 17.346], [0.15, 6.778, 24.741], [5.397, 6.733, 22.795], [3.67, 0.128, 20.964], [8.737, 6.607, 20.687], [5.408, 9.262, 22.992], [1.903, 6.738, 22.791], [3.216, 7.428, 18.495], [10.484, 7.268, 15.574], [7.148, 1.52, 24.778], [0.155, 9.576, 24.807], [0.153, 1.519, 24.768], [9.111, 1.368, 20.768], [3.655, 8.145, 23.271], [7.148, 6.778, 24.75], [6.678, 4.008, 19.403], [4.883, 5.005, 19.641], [10.438, 7.762, 21.13], [0.563, 7.68, 18.074], [8.895, 6.734, 22.792], [7.158, 9.575, 24.812], [5.159, 2.587, 18.994], [3.547, 2.652, 21.103], [8.088, 0.447, 17.317], [1.903, 5.486, 24.38], [8.534, 10.197, 19.956], [7.148, 2.892, 23.304], [10.345, 10.28, 17.97], [7.208, 9.213, 18.743], [8.901, 5.486, 24.382], [4.74, 9.84, 15.101], [9.541, 4.901, 20.094], [5.406, 0.224, 24.396], [1.907, 1.482, 22.816], [0.187, 3.824, 19.054], [8.903, 9.263, 22.99], [1.906, 0.224, 24.393], [5.655, 7.902, 19.081], [1.966, 1.193, 20.693], [3.972, 9.137, 19.582], [7.08, 5.331, 20.897], [9.7, 4.474, 17.34], [3.53, 6.752, 17.21], [4.534, 2.763, 14.932], [5.758, 10.356, 19.626], [2.002, 9.873, 19.206], [2.17, 6.646, 16.402], [7.508, 5.532, 18.187], [9.512, 1.989, 18.779], [2.81, 1.102, 15.795], [8.147, 4.576, 17.113], [5.74, 4.701, 14.227], [2.087, 2.907, 14.294], [4.008, 9.885, 17.472], [1.083, 5.436, 14.344], [3.155, 2.545, 15.436], [0.925, 7.754, 16.614], [8.718, 7.892, 19.073], [9.459, 1.002, 17.523], [7.78, 4.876, 15.691], [2.751, 3.444, 16.607], [7.507, 3.251, 17.654], [6.366, 9.153, 16.827], [4.917, 9.19, 16.466], [10.472, 1.561, 16.52], [4.182, 5.408, 17.196]]}, "structure_after_r2SCAN": {"cell_angstrom": [10.5, 10.5, 30.0], "elements": "Si O Si Si Si O O Si O O Si O O O O O Si O Si O O O O Si O Si Si O O O O Si O O O Si Si Si O O O Si Si Si Si O Si O O O O O O Si O O Si O O O O O O O O O Si O O Si O O Hf Hf O O O O Hf O Hf O O O O O O O Hf O O O O Hf Hf O O O Hf Hf O O Hf Hf O O O Hf O O O O O O O Hf Hf O Hf O O O O O O O O Hf O Hf O Hf Hf O O Hf O Hf O Hf O Hf Hf O O P O O O O O O O P Sr O O Sr P P O P O O O O P O O", "tags": "0001010000011000011101010110001101000011101101101010110000110100111010112122212111221112112122221221222122112211222122111122111212112112212211111111111111111111111111111", "positions_angstrom": [[4.517, 4.554, 6.168], [3.075, 4.313, 6.861], [4.161, 9.939, 6.185], [7.705, 9.055, 12.674], [8.043, 7.101, 6.251], [4.046, 0.401, 10.246], [4.951, 3.144, 5.512], [3.866, 0.668, 8.666], [1.1, 3.578, 8.528], [8.564, 9.489, 8.617], [5.426, 1.963, 6.528], [9.62, 0.428, 10.866], [8.763, 2.42, 12.464], [9.339, 2.092, 8.256], [1.422, 2.11, 6.421], [8.844, 5.83, 5.654], [1.598, 0.598, 7.001], [6.142, 9.206, 12.916], [3.037, 0.272, 11.516], [8.066, 8.976, 11.089], [9.036, 8.365, 6.313], [5.16, 6.728, 11.785], [6.899, 2.22, 7.094], [8.979, 6.673, 12.264], [2.257, 0.732, 8.48], [6.353, 5.78, 11.123], [9.242, 9.506, 10.106], [7.51, 6.721, 7.748], [4.508, 1.939, 7.882], [8.569, 0.456, 6.359], [1.907, 9.594, 11.52], [1.156, 8.152, 11.226], [5.689, 4.797, 7.275], [2.427, 7.119, 11.261], [2.621, 10.382, 5.966], [6.006, 6.187, 8.047], [9.541, 4.578, 6.37], [8.461, 1.982, 6.875], [5.858, 5.838, 9.582], [6.461, 4.455, 11.96], [0.118, 8.6, 10.017], [9.264, 9.726, 7.149], [1.412, 2.185, 12.924], [3.644, 6.763, 12.382], [1.624, 3.633, 6.975], [2.345, 1.726, 11.711], [9.394, 0.91, 12.423], [5.227, 0.574, 5.714], [3.713, 8.103, 13.339], [0.638, 4.596, 6.11], [0.323, 1.027, 13.196], [5.017, 7.252, 7.326], [8.472, 10.369, 13.231], [4.666, 9.367, 13.504], [9.304, 4.631, 8.003], [4.519, 5.859, 5.177], [5.155, 7.275, 5.7], [0.322, 10.137, 7.194], [8.231, 7.658, 13.33], [3.967, 0.135, 12.83], [6.736, 7.377, 5.316], [0.002, 7.334, 12.126], [4.384, 8.617, 5.279], [4.37, 9.854, 7.825], [7.9, 6.434, 11.079], [9.65, 3.77, 10.41], [9.574, 3.742, 12.007], [8.979, 3.137, 5.853], [3.293, 5.523, 13.308], [10.008, 3.449, 8.888], [0.628, 3.541, 12.51], [9.293, 5.144, 12.795], [3.699, 2.586, 23.301], [3.572, 3.584, 18.542], [8.942, 1.175, 22.816], [3.701, 1.213, 24.776], [1.952, 3.704, 22.999], [3.934, 7.614, 21.106], [0.2, 2.589, 23.297], [7.225, 2.156, 20.896], [5.258, 1.201, 20.696], [1.97, 4.473, 19.101], [5.448, 1.175, 22.815], [3.697, 6.473, 24.747], [4.448, 7.495, 16.22], [0.302, -0.163, 20.948], [7.177, 7.612, 21.175], [1.954, 8.96, 22.987], [5.542, 6.391, 20.697], [2.104, 1.763, 18.752], [7.2, 4.034, 24.82], [0.322, 2.378, 20.978], [3.696, 4.031, 24.822], [0.203, 7.844, 23.268], [5.448, 5.182, 24.385], [8.948, 3.701, 23.005], [1.631, 8.897, 16.272], [3.706, 9.27, 24.806], [8.952, -0.081, 24.393], [10.483, 8.741, 19.622], [5.448, 3.701, 23.01], [0.202, 4.034, 24.814], [7.202, 7.84, 23.272], [1.82, 0.141, 17.343], [0.199, 6.473, 24.739], [5.445, 6.428, 22.793], [3.719, -0.139, 20.963], [8.794, 6.326, 20.681], [5.457, 8.958, 22.99], [1.952, 6.433, 22.789], [3.259, 7.21, 18.458], [10.525, 7.063, 15.538], [7.197, 1.216, 24.777], [0.204, 9.271, 24.806], [0.202, 1.215, 24.767], [9.165, 1.083, 20.774], [3.704, 7.841, 23.269], [7.197, 6.474, 24.748], [6.749, 3.727, 19.397], [4.952, 4.752, 19.599], [10.488, 7.485, 21.119], [0.605, 7.451, 18.037], [8.944, 6.43, 22.79], [7.206, 9.27, 24.811], [5.209, 2.327, 18.997], [3.596, 2.375, 21.103], [8.145, 0.182, 17.328], [1.951, 5.182, 24.378], [8.58, 9.92, 19.966], [7.197, 2.587, 23.303], [10.413, 10.062, 18.0], [7.255, 8.925, 18.763], [8.949, 5.181, 24.38], [4.83, 9.675, 15.099], [9.606, 4.617, 20.097], [5.455, -0.081, 24.394], [1.956, 1.177, 22.814], [0.26, 3.549, 19.055], [8.952, 8.958, 22.988], [1.955, -0.081, 24.392], [5.7, 7.621, 19.08], [2.015, 0.92, 20.691], [4.022, 8.873, 19.586], [7.132, 5.051, 20.884], [9.765, 4.204, 17.346], [3.575, 6.546, 17.17], [4.594, 2.506, 14.876], [5.808, 10.083, 19.633], [2.061, 9.633, 19.196], [2.213, 6.435, 16.369], [7.602, 5.284, 18.21], [9.54, 1.739, 18.796], [2.826, 0.883, 15.748], [8.214, 4.339, 17.116], [5.81, 4.473, 14.22], [2.156, 2.735, 14.264], [4.059, 9.677, 17.468], [1.141, 5.221, 14.38], [3.218, 2.312, 15.395], [0.964, 7.547, 16.58], [8.783, 7.618, 19.064], [9.503, 0.756, 17.538], [7.846, 4.673, 15.703], [2.852, 3.207, 16.58], [7.544, 3.012, 17.615], [6.403, 8.899, 16.843], [4.966, 8.99, 16.454], [10.494, 1.336, 16.526], [4.236, 5.205, 17.156]]}, "run_times": ["melt and quench of 2 cells with the learned potential PET-MAD, 64 runs (169 atoms): 3,320 to 8,867 s each on 4 vCPUs (AMD EPYC).", "r²SCAN relaxation, 127 runs (169 atoms): 142 to 1,340 s each on 16 vCPUs (AMD EPYC, Intel Xeon).", "HSE06 single point, 4 runs (169 atoms): 420 to 1,516 s each on 16 vCPUs (AMD EPYC, Intel Xeon)."]}